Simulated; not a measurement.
{"material": "amorphous SiO₂/largely crystalline HfO₂ with an oxide layer of 75% Ti and 25% Tc", "family": "dipole layers between amorphous silica and largely crystalline hafnia", "design": {"dopant": "Tc", "codopant": "Ti", "share": 75}, "added_cations_1e14_per_cm2": {"Tc": 1.81, "Ti": 5.44}, "method": "Learned potentials made this structure. NEP89 quenched the two films, and PET-MAD relaxed them, and then, with every mass set to 25 u, melted the middle of the stack at 5000 K, held it at 3200 K for 4.5 ps, cooled it to 1400 K in 9 ps and then to 100 K, and relaxed it. r²SCAN at 500 eV (PAW, Γ point, dipole correction) then relaxed it for up to 12 steps, towards 0.12 eV/Å. Atoms tagged 0 stayed where the potentials put them, and those tagged 2 moved as one body. The undoped stacks' and crystalline oxides' values were calculated beforehand in the DFT code, with the same PAW files. A threshold shift is the vacuum step of a blank, which is the same stack with a layer of HfO₂, less this stack's. In trials with Tc alone, no chain of bonds joined the silica to the hafnia in 8 of 11 cells. The shift of such a cell is that of two separate faces with the oxide between them, and not of a bonded gate stack.", "check_against_measurements": "This method missed its check: for six elements, differences between mean shifts were 0.32 V off, where 0.25 was allowed and predicting no change gives 0.44. That supports a large change's direction, and not its size. The other quantities are unchecked. No measured shift was compared for Tc. Measured with Ti alone, in other stacks: about +0.25 V for 1 nm of its oxide (Maeng et al., Applied Physics Letters 96, 082905, 2010).", "limits": "There is no silicon channel, gate metal or fixed charge, and the layer was put at the interface by hand. The potentials have no explicit long-range electrostatics. PET-MAD's energies favour large dipoles more than r²SCAN's do, so it probably exaggerates differences between layers. The slab's free faces can set its gap. The melt's height is fixed by an assumed volume for each oxide, which the added thickness mostly repeats.", "note": "This is one small glass. Its step scatters from glass to glass by 0.6 to 1.2 V, depending on the layer, so only the mean of many is a prediction. A state's shares are as the DFT code divides it among the atoms, and another division would give other shares.", "zero_of_the_shifts": "The blank only adds HfO₂ to HfO₂, which should shift nothing, yet its vacuum step lies 0.26 ± 0.05 V from that of the stack with no layer, for an unknown cause. So the zero of these shifts is unsure by about that much, and those from the blank were mostly more negative than the measured ones.", "threshold_shift_of_all_cells_V": {"mean": -0.349, "standard_error": 0.079, "cells": 114, "mean_from_the_stack_with_no_layer": -0.101}, "r2SCAN": {"vacuum_step_hafnia_less_silica_eV": 0.194, "slab_gap_eV": 0.798, "highest_filled_state_shares": {"O": 0.95, "Si": 0.0, "Hf": 0.05, "Ti": 0.0, "Tc": 0.0}, "lowest_empty_state_shares": {"O": 0.47, "Si": 0.0, "Hf": 0.02, "Ti": 0.01, "Tc": 0.5}, "threshold_shift_V": -2.034, "largest_force_left_eV_per_angstrom": 0.049, "dopants": {"Tc": {"effective_coordination_number": 3.98, "oxygen_bond_angstrom": 1.737, "share_of_its_oxygens_on_Si": 0.0, "share_of_its_oxygens_on_Hf": 0.38}, "Ti": {"effective_coordination_number": 4.2, "oxygen_bond_angstrom": 1.85, "share_of_its_oxygens_on_Si": 0.19, "share_of_its_oxygens_on_Hf": 0.52}}, "Si_O_Si_bridges": 44, "oxygens_on_one_Si": 7, "O_O_bonds": 0}, "structure_from_the_learned_potentials": {"cell_angstrom": [10.5, 10.5, 30.0], "elements": "O Si O Si O O Si Si O Si O Si O O O O Si O O O O Si Si O O O Si O O O O O Si O O O O Si O O O O Si O O Si Si Si O O O Si O O Si O O O O O O Si Si O O O O O Si Si Si Si O Hf O O Hf O O O Hf Hf O O O Hf O Hf O Hf O O Hf O O O O Hf O O O O O Hf Hf O O Hf Hf O O Hf Hf O Hf O O Hf O O O O O O O O Hf O Hf O Hf O O O O O O Hf O O O Hf Hf Hf O O Ti O O O Ti O O Ti O O O O Ti Tc O O Tc Ti O O O O O O Ti", "tags": "001110000111110001010111100110010101011101101011111100110110000000000011112222222112121111212222121111112121222222222121111222211122121211112111111111111111111111111111111", "positions_angstrom": [[10.264, 2.8, 5.516], [2.263, 7.018, 7.06], [4.224, 9.422, 17.442], [7.282, 0.695, 12.457], [4.014, 7.24, 10.883], [3.798, 2.827, 8.305], [10.419, 5.594, 7.556], [8.931, 3.667, 6.024], [3.517, 6.931, 6.057], [5.052, 8.246, 11.609], [5.151, 1.662, 10.089], [3.771, 2.448, 9.898], [9.447, 2.569, 10.176], [4.965, 9.583, 10.712], [2.628, 7.058, 8.641], [5.298, 7.05, 7.881], [6.586, 6.3, 8.473], [8.864, 0.491, 12.922], [7.691, 7.498, 8.538], [8.744, 6.497, 10.711], [1.378, 5.684, 6.877], [9.781, 1.58, 13.664], [3.021, 9.002, 13.742], [1.024, 3.754, 11.3], [0.466, 0.179, 10.931], [4.754, 1.205, 6.364], [3.985, 2.627, 6.701], [7.195, 0.385, 10.822], [0.716, 1.726, 12.67], [5.816, 10.239, 8.334], [1.142, 0.468, 6.146], [4.452, 8.49, 13.104], [9.658, 3.0, 8.586], [2.382, 10.162, 12.768], [2.437, 2.69, 6.152], [1.797, 5.928, 10.713], [10.167, 6.987, 8.332], [7.223, 6.162, 11.268], [3.578, 3.87, 10.631], [1.417, 10.075, 16.391], [7.506, 3.908, 5.238], [1.633, 8.471, 10.609], [5.835, 0.202, 9.933], [3.308, 9.922, 7.456], [9.318, 3.021, 12.869], [5.055, 7.336, 6.294], [0.514, 9.427, 9.952], [9.038, 7.431, 9.417], [6.413, 5.654, 9.939], [6.815, 2.16, 12.931], [9.515, 8.871, 9.918], [2.384, 4.627, 11.42], [1.452, 8.335, 6.552], [1.031, 9.946, 8.552], [2.562, 7.225, 10.21], [2.675, 1.482, 10.711], [5.306, 8.948, 6.07], [8.76, 0.339, 18.548], [6.505, 7.566, 11.696], [5.923, 6.235, 5.428], [10.247, 4.506, 8.738], [1.723, 9.815, 7.131], [6.281, 4.722, 6.0], [6.855, 5.044, 7.489], [4.933, 3.802, 6.072], [8.547, 2.899, 7.407], [9.44, 5.187, 6.334], [0.447, 2.175, 8.001], [0.943, 2.064, 6.431], [4.836, 10.209, 7.028], [1.728, 0.702, 11.763], [10.256, 2.885, 11.555], [9.416, 5.102, 19.152], [9.44, 1.163, 20.499], [0.578, 6.48, 24.698], [0.573, 8.922, 24.76], [9.328, 2.534, 24.337], [2.324, 6.529, 22.74], [4.074, 6.479, 24.697], [2.325, 1.282, 22.756], [2.324, 7.775, 24.329], [0.616, 3.918, 19.415], [2.587, 0.289, 18.806], [9.325, 9.254, 22.947], [0.632, 5.213, 21.107], [5.827, 2.534, 24.337], [4.807, 3.513, 17.648], [3.952, 4.363, 19.34], [8.71, 3.741, 15.203], [2.26, 6.778, 20.691], [5.822, 6.533, 22.739], [5.683, 3.562, 20.085], [0.577, 5.116, 23.222], [2.325, 4.0, 22.94], [7.576, 8.922, 24.762], [0.576, 3.678, 24.756], [0.596, 7.732, 20.661], [9.325, 7.778, 24.33], [7.6, 0.233, 21.057], [3.586, 8.225, 20.604], [8.017, 8.135, 17.539], [5.788, 3.152, 15.389], [0.009, 3.691, 17.196], [9.482, 6.572, 20.684], [4.075, 10.368, 23.238], [0.585, 0.037, 21.06], [9.328, 6.53, 22.743], [9.437, 1.888, 17.187], [7.577, 10.37, 23.24], [5.827, 4.004, 22.942], [7.577, 1.236, 24.715], [2.326, 2.532, 24.338], [0.575, 10.368, 23.238], [9.329, 4.0, 22.938], [7.579, 5.116, 23.219], [0.579, 1.235, 24.714], [4.074, 8.92, 24.758], [6.18, 1.671, 20.697], [4.077, 1.234, 24.713], [6.117, 8.847, 19.419], [3.815, 5.301, 21.065], [6.298, 0.33, 15.939], [2.588, 2.954, 19.555], [5.827, 9.258, 22.95], [7.579, 3.679, 24.752], [5.826, 1.286, 22.756], [5.825, 7.776, 24.329], [6.746, 5.501, 17.68], [4.383, 9.612, 19.553], [6.39, 8.072, 15.442], [4.075, 5.116, 23.221], [2.324, 9.255, 22.947], [7.67, 5.429, 21.018], [9.326, 1.281, 22.757], [7.667, 2.713, 17.605], [7.574, 6.482, 24.693], [4.104, 0.544, 21.038], [2.062, 1.327, 20.67], [1.26, 6.106, 16.496], [0.097, 1.904, 18.82], [4.075, 3.677, 24.754], [7.15, 3.865, 13.989], [5.895, 1.887, 17.081], [7.478, 4.409, 19.346], [2.059, 5.421, 18.97], [6.463, 10.057, 13.244], [5.692, 9.543, 14.83], [5.602, 0.978, 18.905], [3.424, 7.516, 16.043], [4.212, 5.96, 17.911], [2.293, 5.815, 14.368], [3.556, 5.04, 15.472], [8.614, 8.253, 20.203], [10.055, 4.831, 15.774], [0.468, 2.618, 21.024], [7.257, 5.085, 12.418], [3.567, 1.534, 16.521], [8.019, 2.656, 20.317], [7.82, 9.197, 18.98], [2.908, 0.034, 17.016], [2.104, 7.682, 13.892], [0.726, 4.927, 14.346], [2.659, 6.737, 17.324], [7.422, 6.828, 16.46], [2.932, 5.004, 12.87], [9.973, 1.399, 15.218], [6.423, 5.525, 15.098], [2.173, 7.97, 18.386], [9.055, 6.315, 15.888], [3.678, 9.834, 14.995], [5.207, 4.758, 16.247]]}, "structure_after_r2SCAN": {"cell_angstrom": [10.5, 10.5, 30.0], "elements": "O Si O Si O O Si Si O Si O Si O O O O Si O O O O Si Si O O O Si O O O O O Si O O O O Si O O O O Si O O Si Si Si O O O Si O O Si O O O O O O Si Si O O O O O Si Si Si Si O Hf O O Hf O O O Hf Hf O O O Hf O Hf O Hf O O Hf O O O O Hf O O O O O Hf Hf O O Hf Hf O O Hf Hf O Hf O O Hf O O O O O O O O Hf O Hf O Hf O O O O O O Hf O O O Hf Hf Hf O O Ti O O O Ti O O Ti O O O O Ti Tc O O Tc Ti O O O O O O Ti", "tags": "001110000111110001010111100110010101011101101011111100110110000000000011112222222112121111212222121111112121222222222121111222211122121211112111111111111111111111111111111", "positions_angstrom": [[10.264, 2.8, 5.516], [2.263, 7.018, 7.06], [4.05, 9.629, 17.341], [7.22, 0.776, 12.438], [3.999, 7.242, 10.864], [3.798, 2.827, 8.305], [10.419, 5.594, 7.556], [8.931, 3.667, 6.024], [3.517, 6.931, 6.057], [5.019, 8.266, 11.593], [5.107, 1.668, 10.098], [3.742, 2.476, 9.896], [9.422, 2.58, 10.166], [4.928, 9.599, 10.69], [2.628, 7.058, 8.641], [5.298, 7.05, 7.881], [6.586, 6.3, 8.473], [8.789, 0.562, 12.92], [7.691, 7.498, 8.538], [8.734, 6.515, 10.71], [1.378, 5.684, 6.877], [9.708, 1.661, 13.641], [2.964, 9.059, 13.669], [0.998, 3.773, 11.257], [0.416, 0.21, 10.898], [4.754, 1.205, 6.364], [3.985, 2.627, 6.701], [7.164, 0.427, 10.807], [0.652, 1.764, 12.636], [5.816, 10.239, 8.334], [1.142, 0.468, 6.146], [4.391, 8.514, 13.067], [9.658, 3.0, 8.586], [2.357, 10.225, 12.692], [2.437, 2.69, 6.152], [1.755, 5.957, 10.702], [10.167, 6.987, 8.332], [7.208, 6.208, 11.265], [3.551, 3.902, 10.618], [1.296, 10.244, 16.183], [7.506, 3.908, 5.238], [1.619, 8.493, 10.601], [5.806, 0.219, 9.93], [3.308, 9.922, 7.456], [9.275, 3.092, 12.835], [5.055, 7.336, 6.294], [0.495, 9.442, 9.949], [9.038, 7.435, 9.414], [6.407, 5.669, 9.94], [6.752, 2.244, 12.899], [9.5, 8.884, 9.897], [2.348, 4.654, 11.402], [1.452, 8.335, 6.552], [1.031, 9.946, 8.552], [2.543, 7.241, 10.207], [2.613, 1.531, 10.665], [5.306, 8.948, 6.07], [8.544, 0.59, 18.37], [6.486, 7.616, 11.67], [5.923, 6.235, 5.428], [10.247, 4.506, 8.738], [1.723, 9.815, 7.131], [6.281, 4.722, 6.0], [6.855, 5.044, 7.489], [4.933, 3.802, 6.072], [8.547, 2.899, 7.407], [9.44, 5.187, 6.334], [0.447, 2.175, 8.001], [0.943, 2.064, 6.431], [4.836, 10.209, 7.028], [1.671, 0.757, 11.721], [10.225, 2.925, 11.542], [9.215, 5.398, 19.028], [9.222, 1.45, 20.389], [0.383, 6.816, 24.581], [0.377, 9.257, 24.642], [9.132, 2.869, 24.22], [2.128, 6.865, 22.622], [3.878, 6.814, 24.579], [2.129, 1.617, 22.638], [2.128, 8.111, 24.211], [0.409, 4.206, 19.308], [2.36, 0.548, 18.659], [9.129, 9.59, 22.829], [0.438, 5.524, 20.974], [5.631, 2.869, 24.22], [4.562, 3.693, 17.53], [3.751, 4.639, 19.212], [8.554, 3.758, 15.213], [2.072, 7.075, 20.571], [5.626, 6.869, 22.621], [5.477, 3.856, 19.956], [0.382, 5.452, 23.104], [2.129, 4.335, 22.823], [7.38, 9.257, 24.644], [0.38, 4.014, 24.639], [0.414, 8.027, 20.442], [9.129, 8.113, 24.212], [7.382, 0.555, 20.948], [3.405, 8.505, 20.401], [8.045, 8.213, 17.422], [5.573, 3.323, 15.306], [-0.139, 3.972, 17.08], [9.291, 6.891, 20.56], [3.879, 10.704, 23.12], [0.394, 0.353, 20.931], [9.132, 6.865, 22.625], [9.205, 2.202, 17.046], [7.381, 10.705, 23.122], [5.631, 4.34, 22.825], [7.381, 1.572, 24.597], [2.13, 2.867, 24.22], [0.379, 10.704, 23.121], [9.133, 4.335, 22.821], [7.383, 5.451, 23.102], [0.383, 1.57, 24.597], [3.878, 9.256, 24.64], [5.974, 1.983, 20.611], [3.881, 1.57, 24.596], [5.984, 9.078, 19.134], [3.59, 5.578, 20.925], [6.176, 0.536, 15.894], [2.369, 3.233, 19.424], [5.631, 9.594, 22.833], [7.383, 4.014, 24.635], [5.63, 1.621, 22.638], [5.629, 8.111, 24.211], [6.551, 5.709, 17.549], [4.289, 9.884, 19.433], [6.21, 8.25, 15.454], [3.879, 5.451, 23.104], [2.128, 9.59, 22.829], [7.476, 5.751, 20.9], [9.13, 1.616, 22.639], [7.433, 2.98, 17.548], [7.378, 6.817, 24.575], [3.922, 0.816, 20.92], [1.868, 1.638, 20.592], [1.006, 6.367, 16.273], [-0.198, 2.232, 18.711], [3.879, 4.012, 24.636], [7.0, 3.952, 13.993], [5.714, 2.119, 17.016], [7.296, 4.689, 19.275], [1.853, 5.708, 18.789], [6.358, 10.157, 13.204], [5.572, 9.744, 14.811], [5.392, 1.243, 18.826], [3.289, 7.674, 15.946], [4.035, 6.175, 17.785], [2.107, 5.908, 14.274], [3.277, 5.187, 15.467], [8.423, 8.601, 20.121], [9.905, 5.012, 15.616], [0.276, 2.909, 20.908], [7.229, 5.148, 12.422], [3.344, 1.678, 16.335], [7.822, 2.959, 20.233], [7.713, 9.404, 18.754], [2.719, 0.212, 16.936], [1.998, 7.775, 13.788], [0.542, 5.01, 14.169], [2.416, 6.926, 17.175], [7.276, 6.993, 16.349], [2.874, 5.032, 12.856], [9.916, 1.517, 15.191], [6.208, 5.664, 14.996], [1.926, 8.22, 18.151], [8.828, 6.433, 15.582], [3.589, 9.94, 14.899], [4.991, 4.988, 16.186]]}, "run_times": ["melt and quench of 2 cells with the learned potential PET-MAD, 64 runs (171 atoms): 2,274 to 5,690 s each on 4 vCPUs (AMD EPYC, Intel Xeon).", "r²SCAN relaxation, 128 runs (171 atoms): 137 to 883 s each on 16 vCPUs (AMD EPYC, Intel Xeon).", "HSE06 single point, 3 runs (171 atoms): 1,009 to 1,162 s each on 16 vCPUs (AMD EPYC)."]}